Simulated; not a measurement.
{"fragment": "CH3CH(CH3)NCHCH3", "formula": "C5H11N", "face": "NiSi(010)", "about": "Part of a network of reactions for the thermal atomic layer deposition of NiSi on itself. The slab was cut from the crystal at rev-vdW-DF2's lattice (a = 5.156, b = 3.364, c = 5.600 Å), and is 6.7 Å thick, with its lowest 40% of atoms held and Ni and Si outermost. In rev-vdW-DF2 its surface energy is 16% above that of the lowest face that was tried, (111), at chemical potentials midway between those of the film's equilibria with its two neighbouring solids. In rev-vdW-DF2's tests of this slab with Cl, CO and an adatom, a finer k-mesh than the energies' moved an energy of adsorption by up to 0.01 eV (0.9%), a wider cell (where the site was the same) by 0.05 eV (3.9%), and more held layers by 0.03 eV (2.3%), where the percentages are of those energies' mean size. Large adsorbates in the wide cell also shift the top atoms sideways, by up to 0.5 Å, which those tests don't cover. ", "method": "Plane-wave PAW DFT. rev-vdW-DF2 made the structures and vibrations, from starts that learned potentials proposed, and r²SCAN+rVV10, optB88-vdW and RPBE are single points on those structures. optB88-vdW is close kin to rev-vdW-DF2, so their agreement shows little, and RPBE has no dispersion, so it binds large fragments too weakly. A star marks what is adsorbed. Each fragment is alone in its cell on a clean face, where a film that grows is crowded and rough. Energies are electronic, with no zero-point energy unless they say so. The slab is Ni40Si40, with its lowest 32 atoms held, in a cell of 1.16 nm² by 25 Å, with a dipole correction. Its k-mesh is 2×2 shifted for structures and 3×3 shifted for energies, which are extrapolated from a Gaussian smearing of 0.2 eV. Each energy had a search for lower electronic states. rev-vdW-DF2's also tested for a magnet, and the other methods have spin only where it found one. Free molecules and solids were relaxed in rev-vdW-DF2 too, in cells and meshes of their own, and each method has one cutoff for them and the slab. Atoms count as bonded within 1.22 times the sum of their covalent radii plus 0.1 Å, and hollows of different stacking aren't told apart. Wavenumbers are with the slab held still, so by the reduced mass the stretch of a bond to one of its atoms is too low, by up to about half where that atom is much the lighter.", "search": "The learned potential PET-MAD relaxed 112 starts, which were made by docking it at random sites. It then tried 96 changes to the lowest. Another learned potential relaxed 144 more starts. DFT relaxed 5 of the proposed structures.", "known_errors": ["Against 9 binding energies of H, O and small molecules on Ru, Rh and Ir, derived from measurements, the mean absolute error was 0.33 eV (29% of the mean size) in rev-vdW-DF2, 0.49 (43%) in r²SCAN+rVV10, 0.33 (29%) in optB88-vdW and 0.29 (25%) in RPBE. In rev-vdW-DF2, all of them were too strong. RPBE's error is mostly that of NH₃ and two alkanes, which it binds too weakly or not at all. In rev-vdW-DF2, 7 differences between them of over 0.2 eV (0.61 on average) were 25% off, and 100% had the right sign. So rev-vdW-DF2 missed our pass mark (0.2 eV and 25%, with differences under 50% off and 85% right in sign). Trends between faces are barely tested. No measured case had a halogen, a precursor or a large ligand, or was on Mo or a compound.", "A random 75 early fragments were searched again, about three times as hard and from another seed. In rev-vdW-DF2 that found a state over 0.1 eV lower (3% of a mean formation energy) in 6 of them, by at most 0.8 eV. The larger ones among them had had about 50 to 65 starts on PET-MAD, where later ones have 112."], "first_starts_that_became_something_else_on_PET-MAD": {"CH3CH(CH3)NCCH3* + H*": 2}, "adsorption_energy_eV": {"reaction": "CH3CH(CH3)NCHCH3(g) → CH3CH(CH3)NCHCH3*", "rev-vdW-DF2": -2.2, "r²SCAN+rVV10": -2.57, "optB88-vdW": -2.23, "RPBE": -0.8, "range": "1.77 eV, 91% of their mean size (0.37 eV without RPBE)", "signs": "agree"}, "formation_energy_eV": {"reaction": "5 CH4(g) + NH3(g) → CH3CH(CH3)NCHCH3* + 6 H2(g)", "rev-vdW-DF2": 2.32, "r²SCAN+rVV10": 2.55, "optB88-vdW": 2.24, "RPBE": 4.43, "range": "2.19 eV, 76% of their mean size (0.31 eV without RPBE)", "signs": "agree"}, "desorption": {"about": "Whole, by detailed balance with an ideal gas, assuming that every collision sticks with no barrier, on 15 sites a nm². It may react sooner. The adsorbate's atoms vibrate harmonically on a rigid slab, with imaginary modes and those under 50 cm⁻¹ raised to that, which understates the entropy of what is loosely bound.", "°C": [200, 300, 400], "rev-vdW-DF2_zero_point_change_on_adsorbing_eV": 0.06, "free_energy_of_adsorption_at_10_Pa_eV": {"rev-vdW-DF2": [-0.71, -0.41, -0.11], "r²SCAN+rVV10": [-1.08, -0.78, -0.48], "optB88-vdW": [-0.74, -0.44, -0.14], "RPBE": [0.69, 0.99, 1.29]}, "log10_rate_constant_per_s": {"rev-vdW-DF2": [-3.6, 0.3, 3.1], "r²SCAN+rVV10": [-7.6, -3.0, 0.3], "optB88-vdW": [-3.9, 0.0, 2.8], "RPBE": [11.3, 12.6, 13.5], "range": [18.9, 15.6, 13.2], "range_without_RPBE": [4.0, 3.3, 2.8]}}, "in_rev-vdW-DF2": {"bonded": "C to 1 Si; N to 1 Ni and 1 Si", "bonds_to_the_slab_Å": {"C5–Si(s)": [1.95], "N7–Si(s)": [1.79], "N7–Ni(s)": [2.28]}, "own_bonds_Å": {"C1–C5": 1.53, "C5–N7": 1.48, "N7–C8": 1.51, "C8–C10": 1.53, "C8–C14": 1.53}, "bader_charge_e": -1.25, "bader_charges_e": {"C1": 0.01, "C5": -0.29, "N7": -1.32, "C8": 0.3, "C10": 0.02, "C14": 0.02}, "work_function_eV": {"clean": 5.01, "with_it": 4.31}, "d_band_centre_of_the_bonded_atoms_when_clean_eV": -1.77, "largest_move_of_a_slab_atom_Å": 0.16, "wavenumbers_cm-1": "64 79 101 109 166 208 217 246 251 296 310 388 408 459 556 665 813 873 901 925 933 947 1024 1073 1107 1119 1150 1172 1284 1300 1347 1347 1357 1367 1419 1426 1431 1443 1449 1454 2833 2858 2921 2935 2938 2985 2997 2999 3002 3012 3035", "poses_and_their_eV_above_it_on_the_structures_mesh": [["C to 1 Si; N to 1 Ni and 1 Si", 0.0], ["C to 1 Si; N to 1 Si", 0.0], ["C to 1 Si; N to 1 Si", 0.03], ["C to 1 Si; N to 1 Si", 0.15]], "structure_Å": "C1 0.00 0.00 2.68; H2 0.11 -0.35 3.72; H3 -0.86 0.69 2.65; H4 0.90 0.57 2.41; C5 -0.23 -1.16 1.70; H6 -1.05 -1.79 2.10; N7 0.95 -2.02 1.47; C8 1.55 -2.73 2.66; H9 2.16 -3.54 2.20; C10 2.53 -1.87 3.46; H11 2.04 -1.10 4.07; H12 3.11 -2.52 4.13; H13 3.24 -1.37 2.78; C14 0.49 -3.39 3.53; H15 0.98 -4.04 4.28; H16 -0.18 -4.03 2.93; H17 -0.12 -2.66 4.08; Si(s) -1.02 -0.50 0.04; Si(s) 1.06 -2.94 -0.07; Ni(s) 2.55 -1.25 0.04"}, "run_times": ["a search for a fragment's poses with the learned potential PET-MAD (97 atoms): 793 s on 16 vCPUs (AMD EPYC).", "relaxations with a learned potential, and not DFT (97 atoms): 37 s on one shared H100.", "rev-vdW-DF2 relaxation of a slab, 6 runs (80 to 97 atoms): 40 to 220 s each on 16 vCPUs (AMD EPYC, Intel Xeon).", "rev-vdW-DF2 single point on a slab, with a search for lower electronic states, 4 runs (80 to 97 atoms): 38 to 605 s each on 16 vCPUs (AMD EPYC, Intel Xeon).", "r²SCAN+rVV10 single point on a slab, with a search for lower electronic states, 2 runs (80 to 97 atoms): 354 to 477 s each on 16 vCPUs (Intel Xeon).", "optB88-vdW single point on a slab, with a search for lower electronic states, 2 runs (80 to 97 atoms): 35 to 100 s each on 16 vCPUs (AMD EPYC, Intel Xeon).", "RPBE single point on a slab, with a search for lower electronic states, 2 runs (80 to 97 atoms): 28 to 75 s each on 16 vCPUs (AMD EPYC, Intel Xeon).", "rev-vdW-DF2 force constants of an adsorbate by finite differences in the DFT code, 3 runs (97 atoms): 579 to 2,027 s each on 16 vCPUs (AMD EPYC, Intel Xeon)."]}